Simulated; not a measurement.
{"film": "hydrogenated amorphous silicon carbonitride (SiCN:H) with 39% H", "gas": "CH₄", "method": "Plane-wave PAW DFT in VASP 6.6.1, at Γ, in fixed periodic cells with one neutral molecule or atom of the gas. The learned potential PET-MAD-S 1.6, with D3, proposed the sites and paths, and chose the optimiser's steps. Any structure here was then relaxed on r²SCAN+rVV10's own forces, with a cutoff of 400 eV and VASP's standard PAW datasets for most non-metals. Those settings also gave the vibrations, and leave multiple bonds such as N₂'s about 1% too long. Energies are single points at those structures, with more accurate datasets and a cutoff of 600 eV, in r²SCAN+rVV10, rev-vdW-DF2, PBE0-D3(BJ) and r²SCAN. The last lacks long-range dispersion, and any of them may prefer another site or path than the first's. Spin is assumed to be absent. Energies have no zero-point or thermal term, unless they say so.", "cells": "The film is modelled by 5 periodic cells, with no surface, which were chosen from 12 for a low energy and a wide gap. Each was built from chosen groups, with no dangling bond, by Wooten, Winer and Weaire's bond switching on our own rough springs, at a chosen 1.9 g/cm³, so its chemistry is assumed, and a deposited film has more defects. The learned potential PET-MAD-S 1.6 then relaxed each, with or without a brief anneal, and kept whichever of 50 or more local disturbances lowered it, and r²SCAN+rVV10 relaxed it to zero stress. This case tried 5 of them, with their atoms relaxed again in VASP.", "check_against_measurements": "This case has no verdict of its own. r²SCAN+rVV10's medians, with zero-point energy, were compared with measurements by marks that were set beforehand. For He, Ne, H₂, O₂, Ar and N₂ in plain, melt-quenched amorphous SiO₂ they're 0.07 eV from silica glass's heats of solution on average, and five bind too strongly. That passes the mark of 0.1 eV, but is 64% of their mean size, so it shows little more than that they're small. SiO₂ of ordinary density that was built by bond switching does the same.", "known_errors": "These are in r²SCAN+rVV10, with percentages of the values' mean size. A case's cells scatter by 0.12 eV (33%) on average, as a standard deviation, so a median of five is itself rough. In cells of 22 films, nearly all of light elements, eight k-points, relaxing at the final settings, or single points in a second code (our DFT code) each moved the value by at most 0.006 eV (under 2%) on average, as did eight copies of the cell with one molecule, in the learned potential. A harder search from another seed found a site more than 0.05 eV lower in 1 of 30 cells, by 0.38 eV (57% of that one).", "film_alone": {"atoms_in_a_cell": {"Si": 36, "N": 22, "C": 28, "H": 54}, "density_g_per_cm3": 1.9, "median_gap_at_Γ_eV": {"r²SCAN+rVV10": 3.89, "rev-vdW-DF2": 3.31, "PBE0-D3(BJ)": 5.46, "r²SCAN": 3.99}}, "definitions": "A cell's energy of solution is that of moving one molecule or atom from the vacuum to the lowest site found in that cell, and is negative where it binds. The gas has to stay whole, with no new covalent bond, though it may bind to a metal's ion, and H₂O, NH₃, HF and H₂ to any cation. The potential relaxed it from dozens of starts in each cell, and r²SCAN+rVV10 from the lowest few of those. A real film also has rare sites that cells so small lack, which could hold the first of a gas more tightly. The gas's vibrations are harmonic, with the film held. One whose force constant is negative or under 0.05 eV/Å² is listed as soft, and is raised to that wherever it's used. The film's strain energy is that of its atoms as they stand, with the gas taken away, minus the relaxed film's. Two of the film's atoms count as bonded up to 0.33 Å beyond their covalent radii's sum, but not a metal to a metal, Si or Ge, nor two cations that only share an edge. A bond is listed as broken or made only if their distance also changes by more than 0.5 Å.", "cells_with_a_value": 5, "free_gas_in_r²SCAN+rVV10": {"bonds_Å": [1.09, 1.09, 1.09, 1.09], "wavenumbers_per_cm": [1320, 1320, 1320, 1560, 1560, 3020, 3140, 3140, 3150]}, "median_energy_of_solution_eV": {"r²SCAN+rVV10": -0.29, "rev-vdW-DF2": -0.28, "PBE0-D3(BJ)": -0.3, "r²SCAN": -0.05}, "methods_with_dispersion_agree": {"on_the_sign": true, "spread_eV": 0.02, "as_a_percent_of_r²SCAN+rVV10's": 7}, "r²SCAN+rVV10's_median_with_the_gas's_zero-point_energy_eV": -0.25, "by_cell": {"cell 1": {"energy_above_the_free_gas_eV": {"r²SCAN+rVV10": -0.32, "rev-vdW-DF2": -0.33, "PBE0-D3(BJ)": -0.34, "r²SCAN": -0.09}, "r²SCAN+rVV10": {"zero-point_energy_above_the_free_gas's_eV": 0.03, "gas's_wavenumbers_per_cm": ["soft", "soft", "soft", 110, 130, 160, 1300, 1310, 1310, 1540, 1540, 2990, 3110, 3120, 3120], "gas's_bonds_Å": [1.092, 1.093, 1.093, 1.093], "nearest_contacts_Å": "H···H 2.33, H···H 2.38, H···H 2.50, H···H 2.52, H···H 2.53, H···H 2.59", "gas's_Bader_charge": 0.0, "from_its_centre_to_the_untouched_film's_nearest_atom_Å": 2.81, "film's_largest_move_Å": "H 0.13", "film's_strain_energy_eV": 0.0, "film's_bonds_changed": "none", "gas's_atoms_from_its_centre_Å": "C 0.00 0.00 0.00; H 0.56 -0.93 -0.06; H 0.57 0.73 0.59; H -0.96 -0.19 0.48; H -0.17 0.39 -1.01", "film's_atoms_within_4_Å_of_that_centre": "H 2.81 0.31 -0.09; H -2.63 0.27 -1.37; H 2.01 -0.84 2.23; H -2.35 -2.03 -0.54; H -1.90 2.44 0.64; H -0.17 -0.97 3.08; H -3.15 0.19 1.19; H 0.86 3.23 0.82; H 0.77 2.07 2.79; H 2.64 1.92 -1.75; H -1.44 -2.94 1.79; H -0.19 -3.69 -0.56; C 3.71 0.60 0.46; H 3.40 0.72 1.51; H -0.50 -3.13 -2.19"}}, "cell 2": {"energy_above_the_free_gas_eV": {"r²SCAN+rVV10": -0.29, "rev-vdW-DF2": -0.28, "PBE0-D3(BJ)": -0.3, "r²SCAN": -0.05}, "r²SCAN+rVV10": {"zero-point_energy_above_the_free_gas's_eV": 0.04, "gas's_wavenumbers_per_cm": [70, 90, 120, 130, 160, 200, 1310, 1310, 1310, 1530, 1540, 3000, 3120, 3130, 3140], "gas's_bonds_Å": [1.091, 1.091, 1.092, 1.092], "nearest_contacts_Å": "H···H 2.36, H···H 2.37, H···H 2.38, H···H 2.46, H···H 2.55, H···H 2.62", "gas's_Bader_charge": 0.01, "from_its_centre_to_the_untouched_film's_nearest_atom_Å": 2.66, "film's_largest_move_Å": "H 0.07", "film's_strain_energy_eV": 0.01, "film's_bonds_changed": "none", "gas's_atoms_from_its_centre_Å": "C 0.00 0.00 0.00; H -0.67 0.52 0.69; H 1.03 0.09 0.34; H -0.08 0.44 -1.00; H -0.28 -1.05 -0.05", "film's_atoms_within_4_Å_of_that_centre": "H 0.62 -1.55 2.09; H -2.23 1.39 -1.22; H 2.16 -1.89 -0.96; H 1.47 -1.28 -2.47; H 2.27 1.39 -1.91; H 0.40 2.13 2.46; H 0.86 2.44 -2.08; H -1.67 2.06 2.19; C 1.86 -2.18 -1.97; H -3.12 1.60 0.30; C -3.20 1.29 -0.74; H 2.78 0.31 2.19; H -1.25 3.21 -0.89; H -3.47 0.23 -0.76; H 1.02 -2.88 -1.88; C 0.47 -1.76 3.15; H -1.86 0.58 3.14; H -0.53 -1.40 3.40; N 0.74 3.02 2.08; C 1.96 2.43 -2.12; H -1.38 -3.44 1.26"}}, "cell 3": {"energy_above_the_free_gas_eV": {"r²SCAN+rVV10": -0.22, "rev-vdW-DF2": -0.15, "PBE0-D3(BJ)": -0.24, "r²SCAN": 0.06}, "r²SCAN+rVV10": {"zero-point_energy_above_the_free_gas's_eV": 0.07, "gas's_wavenumbers_per_cm": [130, 150, 170, 230, 260, 330, 1310, 1320, 1320, 1540, 1550, 3000, 3120, 3130, 3130], "gas's_bonds_Å": [1.091, 1.092, 1.092, 1.092], "nearest_contacts_Å": "H···H 2.15, H···H 2.20, H···H 2.27, H···H 2.33, H···H 2.33, H···H 2.57", "gas's_Bader_charge": -0.02, "from_its_centre_to_the_untouched_film's_nearest_atom_Å": 2.33, "film's_largest_move_Å": "H 0.17", "film's_strain_energy_eV": 0.02, "film's_bonds_changed": "none", "gas's_atoms_from_its_centre_Å": "C 0.00 0.00 0.00; H -0.35 -0.99 0.31; H 1.06 0.10 0.25; H -0.59 0.78 0.49; H -0.12 0.10 -1.08", "film's_atoms_within_4_Å_of_that_centre": "H 0.43 -0.21 2.28; H 0.68 2.22 -1.06; H -2.20 -0.99 -0.87; H -2.05 -0.18 2.02; H 0.56 -2.43 -1.61; H 1.56 2.72 0.38; H 0.40 -2.75 1.63; N 0.55 -0.70 3.16; C 1.04 3.09 -0.50; N 2.13 -0.53 -2.63; C -3.25 -0.77 -1.08; N 3.39 -1.10 -0.08; H 0.15 3.66 -0.20; N -3.04 2.05 -0.10; C -3.14 -0.12 1.93; Si 3.39 -0.15 -1.50; H -2.64 2.54 0.70; Si -3.73 0.50 0.26; Si 1.67 -2.22 -2.58; H -3.21 -0.23 -2.03; H 3.10 1.44 1.87; N 3.50 1.44 -1.02; Si 0.52 -2.41 3.08; H -1.85 -3.39 -0.92; H -1.61 -1.83 -3.14"}}, "cell 4": {"energy_above_the_free_gas_eV": {"r²SCAN+rVV10": -0.2, "rev-vdW-DF2": -0.18, "PBE0-D3(BJ)": -0.23, "r²SCAN": 0.05}, "r²SCAN+rVV10": {"zero-point_energy_above_the_free_gas's_eV": 0.06, "gas's_wavenumbers_per_cm": ["soft", 110, 140, 190, 220, 300, 1310, 1310, 1320, 1540, 1540, 3000, 3120, 3120, 3130], "gas's_bonds_Å": [1.091, 1.092, 1.092, 1.093], "nearest_contacts_Å": "H···H 2.11, H···H 2.33, H···H 2.36, H···H 2.36, H···H 2.42, H···H 2.80", "gas's_Bader_charge": -0.01, "from_its_centre_to_the_untouched_film's_nearest_atom_Å": 2.17, "film's_largest_move_Å": "H 0.63", "film's_strain_energy_eV": 0.06, "film's_bonds_changed": "none", "gas's_atoms_from_its_centre_Å": "C 0.00 0.00 0.00; H -0.66 -0.08 0.87; H 1.04 -0.17 0.30; H -0.09 0.99 -0.44; H -0.28 -0.75 -0.74", "film's_atoms_within_4_Å_of_that_centre": "H -0.14 -2.36 1.15; H -2.62 0.12 -0.53; H 1.45 0.78 -2.22; H -0.24 2.36 1.45; H 2.64 0.34 1.58; H 1.36 0.53 3.04; C -3.01 0.53 -1.47; C -0.86 -3.16 0.94; H 2.63 -1.33 -1.81; H -0.77 -3.43 -0.11; H -2.87 1.61 -1.43; H -1.44 2.02 2.69; C -0.63 2.70 2.41; Si -2.22 -0.24 -2.99; N -2.11 -1.98 -2.58; Si 1.11 1.27 -3.56; N -3.52 -1.82 0.16; Si -2.61 -2.67 1.37; C 3.72 0.21 1.42"}}, "cell 5": {"energy_above_the_free_gas_eV": {"r²SCAN+rVV10": -0.36, "rev-vdW-DF2": -0.38, "PBE0-D3(BJ)": -0.39, "r²SCAN": -0.11}, "r²SCAN+rVV10": {"zero-point_energy_above_the_free_gas's_eV": 0.03, "gas's_wavenumbers_per_cm": ["soft", "soft", 90, 110, 150, 180, 1300, 1310, 1320, 1540, 1550, 2980, 3100, 3110, 3120], "gas's_bonds_Å": [1.093, 1.093, 1.093, 1.095], "nearest_contacts_Å": "H···H 2.37, H···H 2.45, H···H 2.54, H···H 2.58, H···H 2.63, H···H 2.64", "gas's_Bader_charge": -0.02, "from_its_centre_to_the_untouched_film's_nearest_atom_Å": 2.88, "film's_largest_move_Å": "H 0.05", "film's_strain_energy_eV": 0.0, "film's_bonds_changed": "none", "gas's_atoms_from_its_centre_Å": "C 0.00 0.00 0.00; H 0.56 0.93 -0.17; H -0.45 0.02 0.99; H 0.68 -0.85 -0.07; H -0.78 -0.10 -0.76", "film's_atoms_within_4_Å_of_that_centre": "H -1.24 2.58 0.02; H 1.53 0.15 -2.55; H -2.89 0.80 0.60; H -0.82 -2.53 1.58; H -0.60 -3.08 -1.18; H 2.34 2.15 -1.13; H 2.45 2.23 1.16; N -1.71 3.01 0.81; H 1.89 -3.05 0.34; H 0.91 3.09 -1.62; H -2.99 -2.18 0.14; N -1.45 1.53 3.15; H -2.88 -1.44 -2.01; H 2.11 -1.50 -2.83; H -2.40 -0.06 -3.01; C 1.88 -0.55 -3.33; H 2.07 1.03 3.13"}}}, "run_times": ["r²SCAN+rVV10 relaxation and vibrations of the free gas, in VASP (5 atoms): 632 s on 16 vCPUs (Intel Xeon).", "single points in r²SCAN+rVV10, then rev-vdW-DF2, then r²SCAN, then PBE0-D3(BJ), in VASP, 16 runs (5 to 145 atoms): 166 to 1,311 s each on 16 vCPUs (AMD EPYC, Intel Xeon).", "r²SCAN+rVV10 relaxation of the film alone, in VASP, 8 runs (140 atoms): 214 to 406 s each on 16 vCPUs (AMD EPYC, Intel Xeon).", "the search for sites and paths with the learned potential PET-MAD-S 1.6, 5 runs (145 atoms): 3,482 to 9,230 s each on 16 vCPUs (AMD EPYC).", "r²SCAN+rVV10 relaxation of the gas at a site, in VASP, 17 runs (145 atoms): 127 to 662 s each on 16 vCPUs (AMD EPYC, Intel Xeon).", "r²SCAN+rVV10 search for the saddle at a top, in VASP, 16 runs (145 atoms): 288 to 3,509 s each on 16 vCPUs (AMD EPYC, Intel Xeon).", "r²SCAN+rVV10 relaxations from both sides of the highest top, in VASP, 5 runs (145 atoms): 874 to 1,665 s each on 16 vCPUs (AMD EPYC, Intel Xeon).", "single points in r²SCAN+rVV10, in VASP, 10 runs (140 atoms): 181 to 338 s each on 16 vCPUs (AMD EPYC, Intel Xeon).", "r²SCAN+rVV10 vibrations of the gas in the held film, in VASP, 10 runs (145 atoms): 1,008 to 1,781 s each on 16 vCPUs (AMD EPYC, Intel Xeon)."]}